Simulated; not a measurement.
{"property": "capture of carriers at a defect's level", "host": "bixbyite In₂O₃", "formula": "In2O3", "space_group": "Ia-3", "defect": "W on a site of In next to a vacancy of In", "symbol": "W_In–v_In", "level": "(+1/0)", "lies_on": "site 1 of In's 2 kinds (6 O at a mean 2.18 Å in the crystal) and site 2 of In's 2 kinds (6 O at a mean 2.19 Å in the crystal)", "series": ["Capture at the levels of W_In–v_In in bixbyite In₂O₃", "Capture at the (+1/0) level of W_In in bixbyite In₂O₃, alone and with a neighbouring defect", "Capture at the (+1/0) level of v_In in bixbyite In₂O₃, alone and with a neighbouring defect"], "method": "Every value is calculated by DFT, and not measured, in our plane-wave PAW DFT code. Each is under its method's name: the screened hybrid HSE06; DD-r²SCAN, which is r²SCAN with a share of 1/ε∞ = 0.232 of unscreened exact exchange; the middle-range hybrid HISS; or plain r²SCAN, whose gap is too narrow. The cell has 160 sites, on r²SCAN's lattice, with one mean-value k-point and smooth cutoffs centred on 510 eV (HSE06 and HISS) and 540 eV (DD-r²SCAN and r²SCAN). Each charge's start came from a search of many sites, shapes and spins in r²SCAN and HSE06, on an earlier build. HSE06 relaxed those starts. To find two states that a downhill path joins, one charge's structure is then given the other charge and relaxed. Each method relaxed both states at those spins, and followed each along the line through the minima, with closed shells kept unpolarised. Lower electronic states were searched for at both minima's structures, and not at the other points. The points take a looser SCF tolerance than the default, which moved a test's energy by under 0.2 meV. Where the carrier leaves its orbital on the defect, the difference of the two curves is extended as a straight line. Levels have Kumagai and Oba's correction (Phys. Rev. B 89, 195205), and count from that method's own band edges. The ions beyond the cell are added, as a second vibration that a point charge displaces, to the relaxation energies, Huang–Rhys factors, light, barriers and cross-sections. Cross-sections follow Alkauskas, Yan and Van de Walle (Phys. Rev. B 90, 075202), on each method's anharmonic curves. All take HSE06's electron–phonon coupling with the bands within 26 meV of the edge, uncorrected for the cell's charge, and a point charge's Sommerfeld factor at HSE06's harmonic mean mass. That analysis is by our own code. There is no spin–orbit coupling, dispersion term, vibrational entropy or narrowing of the gap by vibrations.", "lab_check": {"result": "This kind missed most of the marks that were set before it was compared with measurements. Only its levels passed. The figures are HSE06's, mostly for Si, Ge and GaN, and no gate oxide or silicon nitride was checked.", "levels": "Passed in HSE06 and DD-r²SCAN, and missed in the other two. 55 of 57 were found, and missed by 0.13 eV on average (10% of the gap), and by up to 0.67. DD-r²SCAN's missed by 0.13, HISS's by 0.18 and r²SCAN's by 0.28. Differences within a host missed by 0.14 eV, which is 90% of their mean size, though those over 0.2 eV had the right sign in 93% of pairs. The only three in oxides (Ga₂O₃ and ZnO) were all about 0.4 eV too shallow (34 to 71% of their depth). HSE06's gaps of GaN and AlN are 8% too narrow, and the other hybrids' 5 to 16% too wide. Oxides' gaps may be further off.", "relaxation_energies": "Missed. 20 were too large by 0.17 eV on average (53% of the measured mean), as an offset and not a factor, and the other hybrids' were larger still. In GaN about 0.07 eV of that comes from how the measured ones are defined. Changes within a host were good to 28%, and those over 0.1 eV had the right sign in 96% of pairs. Ten phonon energies were 37% too low, largely as they leave out the ions beyond the cell.", "light": "Missed. All 16 energies were too low, by 0.45 eV on average (17%; DD-r²SCAN's missed by 12% and HISS's by 11%) and by up to 1.3 in ZnO, though changes over 0.2 eV within a host all had the right sign. Ten widths in GaN were within 11% on average, but their order was unreliable.", "cross_sections": "Missed badly. 30 of 44 got a value. The 16 that release under three times their relaxation energy were off by a median factor of 10, and by up to 10⁵. The other 14 were off by a median factor of about 6,000, and by up to 10¹⁰ or more, nearly all too low, as were all 7 at attractive centres.", "barriers": "Missed. The cross-sections' own had a value for only 11, which missed by 0.02 eV on average, or as much as their size. Of the 16 classical barriers on the curves, 8 were under 0.1 eV, and the rest were 0.12 to 2.3 eV. So a high barrier or a small cross-section here doesn't show that the real capture is slow."}, "known_error": "A random sample, of 69 levels of 25 defects, was repeated in HSE06 in a cell about twice as large, at one k-point. In gaps over 2 eV the levels moved by 0.3% of the gap on average, the relaxation energies by 1.5% of their mean and the barriers by 5% of theirs. In narrower gaps those were 1.3%, 7% and 27%, the last mostly in a few cases. Cross-sections typically moved under twofold, but at worst by over 10⁵ (in Ge). By the later, fuller set of those repeats, about one in nine distances between the minima, and one in seven Huang–Rhys factors, moved by 10% or more. Searching 26 crossings in all coordinates changed their barriers by about 20% of their mean, and lowered 5 by over 0.1 eV. In a small cell, VASP's HSE06 repeated 172 sums of the two relaxation energies to 0.3% of their mean in the wider gaps, and to 0.5% in the narrower. In one more it ended in another electronic state, and was 55% higher. A barrier that rests on an extended curve is rough. Searching 61 defects again, with three times the random moves, found a lower state at 7 of their 183 stable charges (4%).", "definitions": "Q is the mass-weighted distance along the straight line from the higher charge's minimum (x = 0) to the lower's (x = 1). A charge's relaxation energy is its energy at the other's structure above its own minimum. Its phonon energy is from the cell's curvature along Q about that minimum, and its Huang–Rhys factor counts the phonons in its relaxation. A barrier on the curves is the least classical energy at which the two states meet, with the carrier at its band's edge. Tunnelling or a crossing off the line can make a real activation energy far lower, and a repulsive centre's field adds to it. Marcus's is (released − λ)²/4λ, for the mean relaxation energy λ, where the two are within twofold. A capture is inverted if it releases more than the final charge's relaxation energy. Light's energies are vertical ones, between the level and that band's edge. They're given where they lie in the gap and both charges keep the carrier on the defect, and don't show that it glows. A width is at half height, for a Gaussian. It takes one vibration along the line for all those in the cell, and so is narrower than they would give wherever soft and stiff ones both take part. A cross-section is for direct capture by many phonons alone, into one final structure, and is the coefficient over √(3kT/m), with the density-of-states mass. It leaves out capture through excited or hydrogen-like states, other vibrations, Auger capture and light, so a real one can be far larger. The carrier is taken to be in its band, though many oxides trap holes by themselves. A host's atom between the sites, with an empty site beside it, has sometimes just swung aside by about 1 Å, with its bonds whole. A small v is a vacancy.", "notes_with_values_in_HSE06_unless_they_name_another_method": ["In this host HSE06 traps a hole with no defect, about 0.12 eV from its band's edge. So a defect binds one only by as much as its level is deeper than that.", "Some of these results are doubtful; see the notes after them."], "band_gap_eV": {"HSE06": 2.6, "DD-r²SCAN": 3.52, "HISS": 3.55, "r²SCAN": 1.67}, "level_above_valence_band_eV": {"HSE06": 1.04, "DD-r²SCAN": 1.61, "HISS": 1.57, "r²SCAN": 0.4}, "distance_between_the_minima_u½Å": {"HSE06": 2.94, "DD-r²SCAN": 3.01, "HISS": 3.1, "r²SCAN": 2.46}, "longest_move_of_an_atom_Å": {"HSE06": 0.17, "DD-r²SCAN": 0.17, "HISS": 0.18, "r²SCAN": 0.16}, "part_of_each_relaxation_energy_from_ions_beyond_the_cell_eV": 0.22, "states": [{"charge": 1, "net_spin_μB": 1, "structure_in_HSE06": "One W lies on a 6-fold site of In, with 6 O at 1.78 to 2.15 Å. A 6-fold site of In is empty, 3.37 Å from the W.", "relaxation_energy_eV": {"HSE06": 0.94, "DD-r²SCAN": 1.11, "HISS": 1.24, "r²SCAN": 0.48}, "phonon_energy_meV": {"HSE06": 27, "DD-r²SCAN": 28, "HISS": 29, "r²SCAN": 23}, "Huang_Rhys_factor": {"HSE06": 29.0, "DD-r²SCAN": 35.0, "HISS": 38.0, "r²SCAN": 14.0}}, {"charge": 0, "net_spin_μB": 0, "structure_in_HSE06": "One W lies on a 6-fold site of In, with 6 O at 1.78 to 2.16 Å. A 6-fold site of In is empty, 3.38 Å from the W.", "relaxation_energy_eV": {"HSE06": 1.15, "DD-r²SCAN": 1.23, "HISS": 1.33, "r²SCAN": 0.85}, "phonon_energy_meV": {"HSE06": 32, "DD-r²SCAN": 32, "HISS": 33, "r²SCAN": 31}, "Huang_Rhys_factor": {"HSE06": 32.0, "DD-r²SCAN": 34.0, "HISS": 37.0, "r²SCAN": 24.0}}], "electron_capture": {"reaction": "W_In–v_In(+1) + e⁻ → W_In–v_In(0)", "centre": "attractive", "energy_released_eV": {"HSE06": 1.56, "DD-r²SCAN": 1.91, "HISS": 1.98, "r²SCAN": 1.27}, "barrier_on_the_curves_eV": {"HSE06": 0.04, "DD-r²SCAN": 0.09, "HISS": 0.08, "r²SCAN": 0.04}, "Marcus's_barrier_eV": {"HSE06": 0.06, "DD-r²SCAN": 0.11, "HISS": 0.09, "r²SCAN": 0.14}, "emitted_light_eV": {"HSE06": 0.41, "DD-r²SCAN": 0.67, "HISS": 0.65, "r²SCAN": 0.42}, "its_width_at_0_K_eV": {"DD-r²SCAN": 0.5, "HISS": 0.52}, "absorbed_light_that_frees_the_carrier_eV": {"HSE06": 2.51, "DD-r²SCAN": 3.02, "HISS": 3.22}, "doubts_on_the_cross_section": "An attractive centre often captures much faster through its hydrogen-like states.", "direct_multiphonon_cross_section_at_300_K_cm²": {"HSE06": 2.6e-15, "DD-r²SCAN": 5.6e-16, "HISS": 7.8e-16, "r²SCAN": 1.7e-15}, "its_range_among_the_hybrids_in_decades": 0.7, "in_HSE06": {"coupling_eV_per_u½Å": 0.009, "coupling_taken_at": "W_In–v_In(0)", "Sommerfeld_factor_at_300_K": 7.3, "coefficient_at_300_K_cm³_per_s": 6.5e-08, "cross_section_cm²": {"150 K": 3.6e-15, "450 K": 2.1e-15}, "its_activation_energy_near_300_K_eV": -0.01}}, "hole_capture": {"reaction": "W_In–v_In(0) + h⁺ → W_In–v_In(+1)", "centre": "neutral", "energy_released_eV": {"HSE06": 1.04, "DD-r²SCAN": 1.61, "HISS": 1.57, "r²SCAN": 0.4}, "barrier_rests_on_an_extended_curve_in": "HSE06, DD-r²SCAN, HISS and r²SCAN", "barrier_on_the_curves_eV": {"HSE06": 0.0, "DD-r²SCAN": 0.08, "HISS": 0.03, "r²SCAN": 0.01}, "Marcus's_barrier_eV": {"HSE06": 0.0, "DD-r²SCAN": 0.04, "HISS": 0.02, "r²SCAN": 0.03}, "emitted_light_eV": {"HSE06": 0.1, "DD-r²SCAN": 0.5, "HISS": 0.32}, "absorbed_light_that_frees_the_carrier_eV": {"HSE06": 2.19, "DD-r²SCAN": 2.85, "HISS": 2.89, "r²SCAN": 1.25}, "direct_multiphonon_cross_section_at_300_K_cm²": {"HSE06": 7.8e-15, "DD-r²SCAN": 1.1e-15, "HISS": 3.8e-15, "r²SCAN": 5.2e-15}, "its_range_among_the_hybrids_in_decades": 0.9, "in_HSE06": {"coupling_eV_per_u½Å": 0.011, "coupling_taken_at": "W_In–v_In(+1)", "Sommerfeld_factor_at_300_K": 1.0, "coefficient_at_300_K_cm³_per_s": 4.1e-08, "cross_section_cm²": {"150 K": 1.2e-14, "450 K": 5.9e-15}, "its_activation_energy_near_300_K_eV": -0.02}}, "agreement_between_methods": {"the_level_lies": {"in the gap's lower half": "HSE06, DD-r²SCAN, HISS and r²SCAN"}, "the_lower_barrier_on_the_curves_is": {"neither, within 0.05 eV or both too high": "HSE06, DD-r²SCAN and r²SCAN", "the hole's": "HISS"}, "the_electron's_capture_is": {"inverted": "HSE06, DD-r²SCAN, HISS and r²SCAN"}, "the_hole's_capture_is": {"inverted": "HSE06, DD-r²SCAN and HISS", "not inverted": "r²SCAN"}, "range_of_λ_among_the_hybrids_as_percent_of_its_mean": 20}, "atoms_in_HSE06": {"orbital_that_takes_the_carrier": "By Löwdin's projections at x = 0.5 and one k-point, which can make like atoms differ, it has 74% on O8 (mostly p) and 7% on O12 (mostly p), and 3% on the half of the atoms that is furthest from the defect.", "bonds_and_near_distances_that_change_most_Å_from_+1_to_0": ["In1–O8 2.296 → 2.114", "In2–O8 2.219 → 2.080", "In3–O8 2.160 → 2.035", "O7–O8 3.652 → 3.776", "O10–O8 3.018 → 3.127", "In2–O13 2.189 → 2.283", "In4–O12 2.220 → 2.135", "O1–O8 4.915 → 4.994", "O11–In5 2.200 → 2.131"], "shortest_distances_between_a_vacancy's_neighbours_Å": ["O–O 2.72 → 2.72 (2.83 in the perfect crystal)", "O–O 3.02 → 3.13 (2.83 in the perfect crystal)", "O–O 3.07 → 3.09 (2.83 in the perfect crystal)", "O–O 3.08 → 3.10 (2.83 in the perfect crystal)", "O–O 3.15 → 3.18 (2.83 in the perfect crystal)", "O–O 3.26 → 3.28 (2.83 in the perfect crystal)"], "columns": "atom | place at x = 0, in Å from the defect's middle | move to x = 1, in Å | moments at x = 0 and 1, in μB | Bader charges likewise", "nearest_atoms": ["W1 | -1.12 0.03 -1.25 | -0.01 -0.01 0.00 | 0.00 0.00 | 3.18 3.17", "O1 | -0.71 -1.21 -0.04 | -0.01 -0.01 0.00 | 0.00 0.00 | -1.11 -1.12", "O2 | -2.62 0.74 -0.39 | -0.01 -0.01 -0.01 | 0.00 0.00 | -1.23 -1.23", "O3 | -0.21 1.45 -0.33 | -0.01 -0.01 0.00 | 0.00 0.00 | -1.22 -1.22", "O4 | -2.47 -0.81 -2.37 | -0.01 -0.01 -0.01 | 0.00 0.00 | -1.27 -1.27", "O5 | -0.46 1.12 -2.78 | -0.01 -0.01 0.00 | 0.00 0.00 | -1.28 -1.28", "O6 | 0.09 -1.34 -2.40 | -0.01 -0.01 0.00 | 0.00 0.00 | -1.30 -1.30", "O7 | 2.54 -1.13 -0.29 | 0.01 -0.03 -0.03 | 0.00 0.00 | -1.27 -1.28", "O8 | 2.71 1.36 2.37 | 0.00 0.07 0.05 | 0.84 0.00 | -0.76 -1.28", "O9 | -0.32 1.10 2.80 | -0.01 0.03 0.03 | 0.00 0.00 | -1.27 -1.28", "O10 | 2.29 -1.60 2.75 | 0.00 -0.04 -0.01 | 0.02 0.00 | -1.28 -1.29", "In1 | 1.05 2.49 3.50 | 0.12 -0.02 -0.06 | 0.01 0.00 | 1.98 1.98", "In2 | 3.34 -0.16 3.86 | -0.06 0.10 -0.11 | 0.01 0.00 | 1.98 1.98", "In3 | 3.71 2.88 1.22 | -0.04 -0.06 0.07 | 0.01 0.00 | 1.98 1.97", "O11 | 2.10 1.37 4.98 | -0.04 0.00 0.09 | 0.04 0.00 | -1.30 -1.31", "O12 | 2.47 3.99 2.69 | 0.00 0.17 -0.03 | 0.06 0.00 | -1.29 -1.31", "O13 | 2.55 -1.38 5.49 | 0.01 0.00 -0.03 | 0.00 0.00 | -1.31 -1.32", "In4 | 1.13 5.04 1.27 | 0.01 0.03 -0.01 | 0.00 0.00 | 1.98 1.98", "In5 | 1.11 -0.03 6.35 | 0.01 -0.01 0.01 | 0.00 0.00 | 1.98 1.98"]}, "curves_in_HSE06": {"columns": "x | Q in u½Å | the cell's energy in eV above its own minimum, of W_In–v_In(+1) | of W_In–v_In(0). Brackets mark a point that the curve leaves out, as one charge's electrons are changing their state there or before it, and a dash one that wasn't obtained.", "points": ["-1.92 | -5.63 | 2.586 | (5.792)", "-1.38 | -4.07 | 1.388 | 4.299", "-0.89 | -2.62 | 0.591 | 2.960", "-0.42 | -1.25 | 0.137 | 1.794", "0.00 | 0.00 | 0.000 | 0.930", "0.25 | 0.73 | 0.049 | 0.538", "0.50 | 1.47 | 0.194 | 0.246", "0.75 | 2.20 | 0.428 | 0.063", "1.00 | 2.94 | 0.721 | 0.000", "1.37 | 4.04 | (0.976) | 0.153", "1.74 | 5.10 | – | 0.617", "2.09 | 6.14 | – | 1.418", "2.45 | 7.19 | – | 2.622"]}, "host_crystal": {"primitive_cell_Å": ["5.0785 5.0785 5.0785", "5.0785 -5.0785 -5.0785", "-5.0785 5.0785 -5.0785"], "supercell_matrix": [[-1, 1, 0], [-1, -1, -2], [-1, -2, -1]], "nearest_image_Å": 14.4, "means_over_directions_in_r²SCAN": {"optical_permittivity": 4.31, "static_permittivity": 10.5, "mean_longitudinal_optical_phonon_meV": 70}, "masses_of_one_band_and_valley_in_HSE06": {"electron": {"density_of_states": 0.22, "harmonic_mean": 0.22}, "hole": {"density_of_states": 5.0, "harmonic_mean": 4.4}}}, "notes_on_the_results": {"notes_with_values_in_HSE06_unless_they_name_another_method": ["W_In–v_In(+1) is never the lowest charge (a negative U), by at least 0.18 eV: +3 and 0 are equal at 1.22 eV from the valence band's edge, though their lowest states and its own aren't all on one kind of site.", "In r²SCAN the carrier changes its orbital on the defect between the minima. The curves keep to one orbital, so barriers beyond that change are less sure."]}, "run_times": ["HSE06 relaxation and search for lower electronic states in our DFT code, 3 runs (159 atoms): 24 to 34 s each on one H100.", "HSE06 in our DFT code: both charges' relaxations, the points of both curves, and the searches for lower electronic states (159 atoms): 242 s on one H100.", "HSE06 relaxation of the perfect supercell, and band edges in the primitive cell, in our DFT code (160 atoms): 18 s on one H200.", "HSE06 electron–phonon couplings with the band edges in our DFT code (159 atoms): 246 s on one H100.", "DD-r²SCAN in our DFT code: both charges' relaxations, the points of both curves, and the searches for lower electronic states (159 atoms): 501 s on one H100.", "DD-r²SCAN relaxation of the perfect supercell, and band edges in the primitive cell, in our DFT code (160 atoms): 17 s on one H100.", "HISS in our DFT code: both charges' relaxations, the points of both curves, and the searches for lower electronic states (159 atoms): 375 s on one H100.", "HISS relaxation of the perfect supercell, and band edges in the primitive cell, in our DFT code (160 atoms): 38 s on one H200.", "r²SCAN in our DFT code: both charges' relaxations, the points of both curves, and the searches for lower electronic states (159 atoms): 1,122 s on 32 vCPUs (Intel Xeon 6975P-C).", "r²SCAN relaxation of the perfect supercell, and band edges in the primitive cell, in our DFT code (160 atoms): 28 s on 32 vCPUs (AMD EPYC)."]}